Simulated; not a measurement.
{"material": "amorphous SiO₂/largely crystalline HfO₂ with an oxide layer of 75% Ga and 25% Te", "family": "dipole layers between amorphous silica and largely crystalline hafnia", "design": {"dopant": "Te", "codopant": "Ga", "share": 75}, "added_cations_1e14_per_cm2": {"Ga": 5.44, "Te": 1.81}, "method": "Learned potentials made this structure. NEP89 quenched the two films, and PET-MAD relaxed them, and then, with every mass set to 25 u, melted the middle of the stack at 5000 K, held it at 3200 K for 4.5 ps, cooled it to 1400 K in 9 ps and then to 100 K, and relaxed it. r²SCAN at 500 eV (PAW, Γ point, dipole correction) then relaxed it for up to 12 steps, towards 0.12 eV/Å. Atoms tagged 0 stayed where the potentials put them, and those tagged 2 moved as one body. The undoped stacks' and crystalline oxides' values were calculated beforehand in the DFT code, with the same PAW files. A threshold shift is the vacuum step of a blank, which is the same stack with a layer of HfO₂, less this stack's.", "check_against_measurements": "This method missed its check: for six elements, differences between mean shifts were 0.32 V off, where 0.25 was allowed and predicting no change gives 0.44. That supports a large change's direction, and not its size. The other quantities are unchecked. No measured shift was compared for Ga. No measured shift was compared for Te.", "limits": "There is no silicon channel, gate metal or fixed charge, and the layer was put at the interface by hand. The potentials have no explicit long-range electrostatics. PET-MAD's energies favour large dipoles more than r²SCAN's do, so it probably exaggerates differences between layers. The slab's free faces can set its gap. The melt's height is fixed by an assumed volume for each oxide, which the added thickness mostly repeats.", "note": "This is one small glass. Its step scatters from glass to glass by 0.6 to 1.2 V, depending on the layer, so only the mean of many is a prediction. A state's shares are as the DFT code divides it among the atoms, and another division would give other shares.", "zero_of_the_shifts": "The blank only adds HfO₂ to HfO₂, which should shift nothing, yet its vacuum step lies 0.26 ± 0.05 V from that of the stack with no layer, for an unknown cause. So the zero of these shifts is unsure by about that much, and those from the blank were mostly more negative than the measured ones. This layer's mean shift is negative from the blank and positive from the stack with no layer, so the calculation doesn't show which way it moves a threshold.", "threshold_shift_of_all_cells_V": {"mean": -0.071, "standard_error": 0.067, "cells": 128, "mean_from_the_stack_with_no_layer": 0.193}, "r2SCAN": {"vacuum_step_hafnia_less_silica_eV": -1.69, "slab_gap_eV": 4.422, "highest_filled_state_shares": {"O": 0.91, "Si": 0.02, "Hf": 0.01, "Ga": 0.01, "Te": 0.04}, "lowest_empty_state_shares": {"O": 0.39, "Si": 0.0, "Hf": 0.61, "Ga": 0.0, "Te": 0.0}, "threshold_shift_V": 0.395, "largest_force_left_eV_per_angstrom": 0.12, "dopants": {"Ga": {"effective_coordination_number": 4.06, "oxygen_bond_angstrom": 1.863, "share_of_its_oxygens_on_Si": 0.52, "share_of_its_oxygens_on_Hf": 0.43}, "Te": {"effective_coordination_number": 3.2, "oxygen_bond_angstrom": 1.904, "share_of_its_oxygens_on_Si": 0.43, "share_of_its_oxygens_on_Hf": 0.43}}, "Si_O_Si_bridges": 41, "oxygens_on_one_Si": 15, "O_O_bonds": 0}, "structure_from_the_learned_potentials": {"cell_angstrom": [10.5, 10.5, 29.0], "elements": "O O Si O O O O Si O O O Si O O O Si O Si Si O O O O O O O Si O Si Si O O O Si O O Si O Si O Si O O O O Si O O Si O Si O O O O Si O O Si O O Si Si O O Si Si O Si Si O O O O Hf O O O O O O O O O Hf Hf O Hf Hf O O Hf O Hf O O O Hf O Hf Hf O O O O O O Hf Hf O O O Hf Hf O O Hf O Hf O O Hf O O O Hf O O O O Hf Hf O Hf O O O Hf O O O O Hf Hf O O Ga O O Ga O O Ga Te O O O Ga Ga Te O Ga O O O", "tags": "100010011000011001001011001001101010111110011001111100111000010011110011221211122212221211122112112121212221221112121211222212211112221121112121111111111111111111111", "positions_angstrom": [[6.344, 9.053, 9.959], [10.329, 9.98, 5.53], [3.38, 1.358, 6.233], [6.757, 5.049, 8.427], [1.038, 9.368, 9.847], [6.169, 8.656, 5.729], [4.841, 9.188, 7.912], [4.002, 6.558, 16.127], [6.63, 3.795, 10.81], [3.032, 5.545, 5.304], [8.821, 7.913, 5.606], [7.364, 7.682, 6.273], [7.902, 3.769, 6.458], [8.157, 7.226, 10.492], [3.289, 2.202, 10.5], [0.332, 0.782, 6.348], [10.494, 8.426, 7.638], [4.231, 2.084, 9.201], [10.331, 9.633, 8.727], [9.469, 2.91, 8.454], [8.806, 5.892, 12.852], [4.723, 3.605, 9.054], [5.089, 5.85, 10.444], [5.423, 0.96, 9.365], [10.488, 4.592, 6.75], [1.016, 7.548, 5.339], [10.086, 3.721, 9.733], [3.54, 8.05, 5.967], [9.413, 3.357, 6.893], [4.141, 6.748, 11.403], [9.927, 1.614, 15.684], [0.295, 0.471, 7.952], [10.41, 2.582, 10.838], [10.304, 8.426, 6.008], [3.013, 7.43, 10.39], [1.853, 0.997, 5.912], [2.376, 8.921, 10.631], [6.712, 3.474, 13.477], [3.725, 2.157, 12.071], [8.064, 1.874, 11.851], [9.626, 2.136, 12.176], [9.912, 2.078, 6.026], [6.963, 6.157, 5.969], [9.15, 4.83, 10.431], [0.906, 4.528, 9.221], [3.625, 4.202, 6.071], [1.872, 6.428, 7.47], [2.877, 0.969, 12.656], [7.71, 8.358, 9.41], [3.68, 9.827, 10.249], [5.809, 4.612, 9.684], [10.427, 0.966, 12.976], [3.558, 1.579, 7.84], [3.666, 2.724, 5.381], [5.366, 1.787, 12.083], [5.067, 9.867, 9.372], [5.066, 6.945, 14.906], [4.324, 0.111, 5.766], [2.386, 6.914, 5.986], [5.187, 4.408, 6.438], [7.48, 7.823, 7.872], [9.188, 6.222, 11.304], [4.714, 9.126, 6.31], [2.556, 3.998, 7.294], [0.168, 6.873, 11.252], [0.456, 1.822, 14.337], [6.692, 2.73, 12.005], [3.618, 3.506, 12.934], [6.7, 4.818, 6.815], [1.29, 4.928, 7.706], [9.858, 3.165, 13.432], [8.861, 9.539, 9.37], [6.365, 5.699, 23.631], [1.115, 8.453, 21.87], [2.856, 3.154, 18.315], [1.107, 5.725, 21.679], [1.539, 9.992, 17.964], [6.384, 3.537, 16.18], [2.997, 6.958, 19.578], [4.619, 8.455, 21.859], [4.618, 0.48, 21.674], [6.366, 0.449, 23.626], [8.046, 1.803, 17.573], [2.863, 5.7, 23.625], [9.868, 9.573, 22.168], [8.114, 1.736, 23.263], [2.836, 4.478, 19.997], [8.114, 6.985, 23.261], [1.095, 0.724, 19.571], [2.848, 9.793, 20.058], [4.549, 1.856, 17.903], [4.615, 1.738, 23.257], [4.614, 3.204, 21.868], [4.6, 0.524, 19.518], [6.348, 4.49, 19.982], [9.865, 8.138, 23.695], [1.185, 1.922, 17.618], [8.192, 0.835, 19.605], [6.363, 8.14, 23.683], [4.654, 5.797, 19.499], [4.615, 6.99, 23.252], [0.754, 7.512, 18.591], [6.363, 2.89, 23.692], [9.835, 9.605, 16.676], [1.111, 3.201, 21.868], [9.862, 5.696, 23.631], [8.121, 8.45, 21.87], [8.065, 0.136, 16.329], [9.86, 4.32, 22.161], [9.862, 2.888, 23.688], [8.387, 7.395, 18.407], [9.865, 5.08, 20.068], [8.02, 5.757, 19.538], [2.862, 4.321, 22.161], [9.923, 9.792, 19.91], [2.868, 8.14, 23.682], [2.775, 8.441, 18.248], [9.868, 0.448, 23.64], [9.84, 3.288, 17.313], [7.911, 9.911, 18.238], [2.862, 2.889, 23.688], [2.868, 9.572, 22.157], [8.121, 0.474, 21.683], [4.616, 5.725, 21.675], [9.649, 4.473, 15.83], [1.113, 1.736, 23.26], [2.87, 0.448, 23.625], [9.896, 1.9, 19.526], [2.811, 7.632, 16.397], [6.267, 9.744, 20.034], [6.307, 3.185, 18.211], [6.365, 4.321, 22.162], [8.111, 3.197, 21.868], [1.112, 6.987, 23.259], [2.808, 1.83, 19.785], [6.401, 1.786, 19.695], [8.112, 5.724, 21.679], [1.183, 5.77, 19.524], [4.557, 4.313, 18.147], [4.571, 9.475, 18.141], [1.11, 0.478, 21.679], [6.968, 1.076, 14.888], [6.372, 9.573, 22.157], [6.4, 8.495, 18.26], [1.083, 4.383, 18.054], [3.442, 5.103, 15.65], [9.78, 8.623, 18.346], [6.747, 9.079, 16.212], [4.119, 9.527, 14.435], [2.548, 10.032, 13.61], [6.266, 7.004, 19.671], [1.04, 5.603, 13.826], [2.538, 4.421, 14.149], [5.625, 8.504, 14.022], [1.574, 2.92, 14.714], [5.042, 7.83, 12.247], [2.018, 8.766, 12.299], [0.763, 0.343, 16.543], [1.487, 6.776, 12.454], [5.718, 2.498, 14.814], [1.413, 0.335, 14.838], [9.796, 4.922, 14.08], [3.166, 6.037, 12.486], [8.166, 4.268, 18.19], [4.894, 6.803, 17.535]]}, "structure_after_r2SCAN": {"cell_angstrom": [10.5, 10.5, 29.0], "elements": "O O Si O O O O Si O O O Si O O O Si O Si Si O O O O O O O Si O Si Si O O O Si O O Si O Si O Si O O O O Si O O Si O Si O O O O Si O O Si O O Si Si O O Si Si O Si Si O O O O Hf O O O O O O O O O Hf Hf O Hf Hf O O Hf O Hf O O O Hf O Hf Hf O O O O O O Hf Hf O O O Hf Hf O O Hf O Hf O O Hf O O O Hf O O O O Hf Hf O Hf O O O Hf O O O O Hf Hf O O Ga O O Ga O O Ga Te O O O Ga Ga Te O Ga O O O", "tags": "100010011000011001001011001001101010111110011001111100111000010011110011221211122212221211122112112121212221221112121211222212211112221121112121111111111111111111111", "positions_angstrom": [[6.343, 9.069, 9.96], [10.329, 9.98, 5.53], [3.38, 1.358, 6.233], [6.757, 5.049, 8.427], [1.025, 9.37, 9.834], [6.169, 8.656, 5.729], [4.841, 9.188, 7.912], [3.839, 6.275, 15.86], [6.59, 3.805, 10.818], [3.032, 5.545, 5.304], [8.821, 7.913, 5.606], [7.364, 7.682, 6.273], [7.902, 3.769, 6.458], [8.076, 7.191, 10.466], [3.198, 2.143, 10.41], [0.332, 0.782, 6.348], [10.494, 8.426, 7.638], [4.231, 2.083, 9.179], [10.331, 9.633, 8.727], [9.469, 2.91, 8.454], [8.679, 5.795, 12.796], [4.723, 3.605, 9.054], [5.077, 5.873, 10.354], [5.416, 0.957, 9.351], [10.488, 4.592, 6.75], [1.016, 7.548, 5.339], [10.089, 3.722, 9.714], [3.54, 8.05, 5.967], [9.413, 3.357, 6.893], [4.037, 6.692, 11.278], [9.72, 1.293, 15.459], [0.295, 0.471, 7.952], [10.423, 2.562, 10.788], [10.304, 8.426, 6.008], [2.95, 7.383, 10.231], [1.853, 0.997, 5.912], [2.359, 8.864, 10.575], [6.66, 3.198, 13.411], [3.64, 2.014, 11.961], [7.992, 1.752, 11.612], [9.539, 2.006, 12.011], [9.912, 2.078, 6.026], [6.963, 6.157, 5.969], [9.106, 4.796, 10.389], [0.904, 4.543, 9.224], [3.625, 4.202, 6.071], [1.872, 6.428, 7.47], [2.847, 0.8, 12.562], [7.693, 8.359, 9.404], [3.67, 9.785, 10.237], [5.803, 4.618, 9.666], [10.317, 0.787, 12.756], [3.558, 1.579, 7.84], [3.666, 2.724, 5.381], [5.292, 1.682, 11.929], [5.058, 9.86, 9.371], [4.902, 6.716, 14.677], [4.324, 0.111, 5.766], [2.386, 6.914, 5.986], [5.187, 4.408, 6.438], [7.48, 7.823, 7.872], [9.09, 6.18, 11.267], [4.714, 9.126, 6.31], [2.556, 3.998, 7.294], [0.053, 6.861, 11.234], [0.304, 1.559, 14.165], [6.636, 2.608, 11.874], [3.526, 3.339, 12.855], [6.7, 4.818, 6.815], [1.29, 4.928, 7.706], [9.703, 2.966, 13.32], [8.862, 9.524, 9.376], [6.101, 5.25, 23.363], [0.851, 8.004, 21.602], [2.606, 2.723, 18.075], [0.843, 5.276, 21.411], [1.256, 9.565, 17.71], [6.184, 3.117, 16.001], [2.741, 6.525, 19.292], [4.355, 8.006, 21.59], [4.354, 0.031, 21.405], [6.102, -0.0, 23.358], [7.819, 1.369, 17.348], [2.599, 5.251, 23.357], [9.604, 9.124, 21.9], [7.85, 1.287, 22.995], [2.574, 4.049, 19.736], [7.85, 6.536, 22.992], [0.825, 0.299, 19.324], [2.585, 9.349, 19.792], [4.291, 1.429, 17.664], [4.351, 1.288, 22.989], [4.35, 2.754, 21.6], [4.341, 0.096, 19.259], [6.093, 4.063, 19.722], [9.601, 7.688, 23.427], [0.912, 1.501, 17.424], [7.931, 0.37, 19.344], [6.099, 7.691, 23.414], [4.402, 5.378, 19.24], [4.351, 6.541, 22.984], [0.498, 7.076, 18.299], [6.099, 2.441, 23.424], [9.591, 9.211, 16.378], [0.847, 2.752, 21.599], [9.598, 5.247, 23.363], [7.857, 8.001, 21.602], [7.853, -0.228, 16.079], [9.596, 3.87, 21.892], [9.598, 2.439, 23.42], [8.139, 6.959, 18.127], [9.613, 4.655, 19.793], [7.771, 5.331, 19.274], [2.598, 3.872, 21.892], [9.656, 9.331, 19.622], [2.604, 7.69, 23.414], [2.513, 8.04, 18.001], [9.604, -0.002, 23.371], [9.602, 2.933, 17.059], [7.652, 9.468, 17.943], [2.599, 2.44, 23.419], [2.604, 9.123, 21.888], [7.857, 0.025, 21.414], [4.352, 5.276, 21.407], [9.434, 4.213, 15.669], [0.849, 1.287, 22.991], [2.606, -0.001, 23.356], [9.63, 1.447, 19.338], [2.63, 7.334, 16.115], [6.032, 9.301, 19.769], [6.045, 2.755, 18.0], [6.101, 3.872, 21.894], [7.848, 2.747, 21.6], [0.848, 6.538, 22.991], [2.551, 1.391, 19.539], [6.143, 1.336, 19.452], [7.848, 5.275, 21.41], [0.93, 5.346, 19.259], [4.302, 3.894, 17.898], [4.322, 9.059, 17.9], [0.847, 0.029, 21.41], [6.791, 0.706, 14.619], [6.108, 9.123, 21.889], [6.141, 8.06, 18.026], [0.851, 3.967, 17.793], [3.294, 4.815, 15.445], [9.531, 8.189, 18.039], [6.475, 8.714, 15.93], [4.087, 9.392, 14.396], [2.545, 9.853, 13.52], [6.022, 6.576, 19.433], [0.913, 5.354, 13.655], [2.347, 4.148, 14.008], [5.558, 8.325, 13.949], [1.416, 2.645, 14.604], [4.845, 7.79, 12.159], [1.982, 8.624, 12.219], [0.516, -0.036, 16.302], [1.407, 6.611, 12.353], [5.567, 2.148, 14.581], [1.251, 0.07, 14.643], [9.647, 4.731, 13.944], [3.053, 5.867, 12.266], [7.911, 3.829, 17.957], [4.69, 6.427, 17.294]]}, "run_times": ["melt and quench of 2 cells with the learned potential PET-MAD, 64 runs (165 atoms): 2,039 to 6,008 s each on 4 vCPUs (AMD EPYC, Intel Xeon).", "r²SCAN relaxation, 128 runs (165 atoms): 120 to 684 s each on 16 vCPUs (AMD EPYC, Intel Xeon).", "HSE06 single point, 4 runs (165 atoms): 611 to 783 s each on 16 vCPUs (AMD EPYC)."]}